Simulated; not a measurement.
{"formula": "MnTaS4", "space_group": "Pmn2_1", "property": "electric field gradients and quadrupole couplings", "method": {"name": "r²SCAN+rVV10", "program": "dft", "known_error": "In our tests on 74 crystals, none a known magnet or with a U, 83 quadrupole couplings lay typically 10% from the measured ones, but small ones can be far off, and in four salts with nearly degenerate d orbitals Fe's Mössbauer splittings were mostly 1.6 to 3 times too large."}, "notes": ["The gradients are for atoms at rest. Vzz is the tensor's principal value of largest size. A coupling is the size of eQVzz/h, for the isotope's tabulated quadrupole moment Q (Stone, IAEA, INDC(NDS)-0833, 2021). A site's number counts its element's sites in the structure's order.", "Spin–orbit coupling is left out, which can move the gradients at and beside Ta. In our tests it moved some heavy elements' by next to nothing, and Bi's in Bi₂Se₃ by over half.", "The gradients are those of the magnetic state, whose order, uneven filling of the orbitals or slight distortion can give a site a gradient or an asymmetry that the structure's symmetry forbids. Where it makes a site's atoms differ, the largest is given. An NQR line leaves out the hyperfine field of that order, which would split it.", "The remaining notes are on the crystal's structure and ground state.", "Without a U, r²SCAN+rVV10 can turn an insulating sulfide or selenide with moments into a metal, as r²SCAN did GaV₄S₈ in our tests, though most such metals had no gap in HSE06 either.", "r²SCAN+rVV10 can give a metal moments that are too large, or that the real one lacks, and can choose the wrong order."], "caution": "Some of these results are doubtful; see the notes after them.", "structure": {"cell": {"a": 3.366, "b": 11.644, "c": 11.723}, "sites": [["Mn", "2a", 0, 0.0382, 0], ["Mn", "2a", 0, 0.2115, 0.4984], ["Ta", "2a", 0, 0.5316, 0.9969], ["Ta", "2a", 0, 0.7072, 0.5012], ["S", "2a", 0, 0.0448, 0.3891], ["S", "2a", 0, 0.1998, 0.8784], ["S", "2a", 0, 0.3715, 0.1331], ["S", "2a", 0, 0.374, 0.6192], ["S", "2a", 0, 0.5464, 0.3655], ["S", "2a", 0, 0.7097, 0.8818], ["S", "2a", 0, 0.8714, 0.1095], ["S", "2a", 0, 0.884, 0.6175]], "relaxed_in": "r²SCAN+rVV10", "starting_structure": "a guess, made by putting other elements into another crystal's structure, and relaxing or resizing it with learned potentials"}, "values": {"sites": {"Mn1": {"Vzz_1e21_V_per_m2": 1.27, "asymmetry": 0.45, "Vzz_axis": "along b", "isotope": "55Mn", "quadrupole_coupling_size_MHz": 10.2, "highest_NQR_line_MHz": 2.94}, "Mn2": {"Vzz_1e21_V_per_m2": 1.2, "asymmetry": 0.36, "Vzz_axis": "at 29° to its shortest bond (to S)", "isotope": "55Mn", "quadrupole_coupling_size_MHz": 9.58, "highest_NQR_line_MHz": 2.81}, "Ta1": {"Vzz_1e21_V_per_m2": -11.6, "asymmetry": 0.88, "isotope": "181Ta", "quadrupole_coupling_size_MHz": 890, "highest_NQR_line_MHz": 175}, "Ta2": {"Vzz_1e21_V_per_m2": -11.6, "asymmetry": 0.83, "isotope": "181Ta", "quadrupole_coupling_size_MHz": 892, "highest_NQR_line_MHz": 177}, "S1": {"Vzz_1e21_V_per_m2": -3.59, "asymmetry": 0.06, "isotope": "33S", "quadrupole_coupling_size_MHz": 6.02, "highest_NQR_line_MHz": 3.01}, "S2": {"Vzz_1e21_V_per_m2": 4.32, "asymmetry": 0.19, "isotope": "33S", "quadrupole_coupling_size_MHz": 7.24, "highest_NQR_line_MHz": 3.64}, "S3": {"Vzz_1e21_V_per_m2": 0.77, "asymmetry": 0.87, "isotope": "33S", "quadrupole_coupling_size_MHz": 1.3, "highest_NQR_line_MHz": 0.727}, "S4": {"Vzz_1e21_V_per_m2": 4.08, "asymmetry": 0.17, "isotope": "33S", "quadrupole_coupling_size_MHz": 6.84, "highest_NQR_line_MHz": 3.44}, "S5": {"Vzz_1e21_V_per_m2": -0.86, "asymmetry": 0.49, "isotope": "33S", "quadrupole_coupling_size_MHz": 1.44, "highest_NQR_line_MHz": 0.75}, "S6": {"Vzz_1e21_V_per_m2": -5.79, "asymmetry": 0.16, "isotope": "33S", "quadrupole_coupling_size_MHz": 9.72, "highest_NQR_line_MHz": 4.88}, "S7": {"Vzz_1e21_V_per_m2": -3.54, "asymmetry": 0.0, "isotope": "33S", "quadrupole_coupling_size_MHz": 5.95, "highest_NQR_line_MHz": 2.97}, "S8": {"Vzz_1e21_V_per_m2": -5.79, "asymmetry": 0.17, "isotope": "33S", "quadrupole_coupling_size_MHz": 9.71, "highest_NQR_line_MHz": 4.88}}}, "ground_state": {"method": "r²SCAN+rVV10", "program": "dft", "energy_above_hull_meV_per_atom": 32, "magnetic_order": "ferromagnetic", "kind_of_order_is_decided_in_this_method": false}, "notes_on_the_results": {"notes": ["By Löwdin's projections, Mn1's d orbitals hold 5.43 electrons, and dxy + dx²−y² − (dxz + dyz)/2 − dz² is +0.01, with z along the axis of Vzz; Mn2's d orbitals hold 5.42 electrons, and dxy + dx²−y² − (dxz + dyz)/2 − dz² is +0.01, with z along the axis of Vzz. These counts move charge from anions to cations, so they compare only between sites with like neighbours, and to about 0.03 electron. A positive imbalance makes Vzz more positive, but uneven p orbitals, which aren't counted, often outweigh it.", "At Ta1, Ta2, S1, S2, S3, S4, S5, S6, S7 and S8, a coarser mesh of k-points may change the gradient by up to a quarter, or by 0.04 × 10²¹ V/m² where it is small.", "Where the asymmetry is near 1, Vzz's sign and axis say little.", "The remaining notes are on the crystal's structure and ground state.", "The magnetic order is undecided, since the lowest states are too close to rank with confidence."]}, "run_times": {"this_property": ["r²SCAN+rVV10 single point with electric field gradients, 2 runs (24 atoms, spin-polarised): 1.7 min (180 k-points) and 3.3 min (416 k-points) on 16 vCPUs (AMD EPYC).", "r²SCAN+rVV10 single point (24 atoms, 180 k-points, spin-polarised): 1.9 min on 16 vCPUs (AMD EPYC).", "Together these used 1.8 vCPU-hours."]}}